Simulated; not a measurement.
{"formula": "C10H20N2O2", "space_group": "P-1", "property": "spin–orbit splittings at the band edges", "method": {"name": "r²SCAN with spin–orbit coupling", "program": "dft", "known_error": "In our tests on 11 semiconductors with no atom heavier than tellurium, r²SCAN's split-off energies were typically 5% under the measured ones (in Carrier and Wei, arXiv:cond-mat/0403409), while its gaps are usually too narrow, and its spin splittings have had only one test against measurement (Sakano et al., arXiv:1205.3005)."}, "notes": ["The bands, and so the gap, were made self-consistent with spin–orbit coupling, with no atom moved.", "The crystal has an inversion, which with time reversal keeps every level twofold, so no band's spins are split.", "Coordinates of k are in the reciprocal axes of the conventional cell.", "The remaining notes are on the crystal's structure and ground state.", "In a crystal of molecules, the gap in r²SCAN+rVV10 was typically 35 to 45% narrower than by G₀W₀ in our tests."], "structure": {"cell": {"a": 4.637, "b": 9.429, "c": 12.887, "alpha": 79.2, "beta": 90.68, "gamma": 82.85}, "sites": [["C", "2i", 0.001, 0.2536, 0.4275], ["C", "2i", 0.0153, 0.2119, 0.2414], ["C", "2i", 0.0284, 0.1951, 0.0504], ["C", "2i", 0.1418, 0.835, 0.849], ["C", "2i", 0.1448, 0.8102, 0.6547], ["C", "2i", 0.1885, 0.9948, 0.8226], ["C", "2i", 0.3693, 0.3784, 0.7661], ["C", "2i", 0.4225, 0.1933, 0.5569], ["C", "2i", 0.469, 0.5509, 0.158], ["C", "2i", 0.4612, 0.6343, 0.3332], ["H", "2i", 0.086, 0.8316, 0.0166], ["H", "2i", 0.0196, 0.936, 0.1986], ["H", "2i", 0.0423, 0.3271, 0.218], ["H", "2i", 0.0634, 0.3095, 0.0303], ["H", "2i", 0.1524, 0.9262, 0.6259], ["H", "2i", 0.2852, 0.0275, 0.8908], ["H", "2i", 0.1589, 0.4433, 0.7418], ["H", "2i", 0.1934, 0.3906, 0.5511], ["H", "2i", 0.3322, 0.0175, 0.7567], ["H", "2i", 0.2331, 0.1499, 0.254], ["H", "2i", 0.3555, 0.7685, 0.863], ["H", "2i", 0.2535, 0.6108, 0.1354], ["H", "2i", 0.2418, 0.1289, 0.0605], ["H", "2i", 0.2915, 0.0664, 0.4567], ["H", "2i", 0.2652, 0.7128, 0.3154], ["H", "2i", 0.3669, 0.7547, 0.6671], ["H", "2i", 0.3247, 0.2703, 0.8048], ["H", "2i", 0.3953, 0.5287, 0.3681], ["H", "2i", 0.4394, 0.4397, 0.1947], ["H", "2i", 0.4125, 0.4541, 0.9143], ["O", "2i", 0.0805, 0.6236, 0.5564], ["O", "2i", 0.3719, 0.9018, 0.4078], ["N", "2i", 0.2371, 0.1658, 0.4785], ["N", "2i", 0.3636, 0.3202, 0.5882]], "relaxed_in": "r²SCAN+rVV10", "starting_structure": "a measured one from the Crystallography Open Database"}, "values": {"r²SCAN_gap_without_the_coupling_eV": 4.84, "r²SCAN_gap_with_the_coupling_eV": 4.84, "valence_top_at": "near k = (0.17, 0, −0.5)", "conduction_bottom_at": "zone-boundary point k = (0, 0, 0.5)", "valence_spin_splitting_meV": 0, "valence_spin_splitting_coefficient_α_eV_Å": 0, "conduction_spin_splitting_meV": 0, "conduction_spin_splitting_coefficient_α_eV_Å": 0}, "ground_state": {"method": "r²SCAN+rVV10", "program": "dft", "energy_above_hull_meV_per_atom": 69, "magnetic_order": "none"}, "notes_on_the_results": {"notes": ["Without the coupling, neither edge is a threefold level that lies clear of the other bands, so no split-off energy is given.", "The remaining notes are on the crystal's structure and ground state.", "Its volume ends 7% smaller than in the measured structure from which it began. The calculation leaves out thermal and zero-point expansion."]}, "run_times": {"this_property": ["r²SCAN single point, 2 runs (68 atoms): 10 s (20 k-points) and 27 s (96 k-points) on 16 vCPUs (Intel Xeon).", "r²SCAN single point with band energies, 2 runs (68 atoms, 20 k-points): 18 s (bands at 31 k-points) and 26 s (bands at 82 k-points) on 16 vCPUs (Intel Xeon).", "r²SCAN+SOC single point with band energies (68 atoms, 20 k-points, with a search for the band edges over many further k-points): 13 s on 16 vCPUs (AMD EPYC).", "Together these used 25 vCPU-minutes."]}}